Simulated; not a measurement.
{"formula": "BaRhO2", "space_group": "Cmcm", "property": "band gap", "method": {"name": "HSE06, without phonons or spin–orbit coupling", "program": "dft", "known_error": "In our tests HSE06 left no gap in two magnets that are measured to have one of about 1 eV or more."}, "notes": ["The calculation keeps the crystal's symmetry, so it could miss a gap that needs orbitals or charges to order, or atoms to pair.", "Spin–orbit coupling, which is left out, can open a gap in a partly filled 4d or 5d shell.", "An atomic sphere holds only a third to three quarters of a 4d or 5d ion's spin.", "The remaining notes are on the crystal's structure and ground state.", "Without a U, r²SCAN can turn an insulating oxide or halide with moments into a metal.", "r²SCAN can give a metal moments that are too large, or that the real one lacks, and can choose the wrong order."], "caution": "The crystal's structure or ground state is in some doubt; see the notes after the results.", "values": {"band_gap_eV": 0.0, "sizes_of_the_largest_moments_within_atomic_spheres_μB": {"Rh": 0.28}}, "structure": {"cell": {"a": 5.765, "b": 9.348, "c": 5.019}, "sites": [["Ba", "4c", 0, 0.3472, 0.25], ["Rh", "4a", 0, 0, 0], ["O", "8g", 0.2304, 0.0921, 0.25]], "relaxed_in": "r²SCAN", "starting_structure": "a calculated one from the Alexandria database"}, "ground_state": {"method": "r²SCAN", "program": "dft", "energy_above_hull_meV_per_atom": 7, "band_gap_eV": 0.0, "magnetic_order": "antiferromagnetic", "kind_of_order_is_decided_in_this_method": false}, "notes_on_the_results": {"notes": ["The remaining notes are on the crystal's structure and ground state.", "The magnetic order is undecided, since the lowest states are too close to rank with confidence."]}, "run_times": {"this_property": ["HSE06 single point with band energies (32 atoms, 36 k-points, bands at 9 k-points, spin-polarised): 22 min on 32 vCPUs (AMD EPYC).", "PBEsol+U single point (32 atoms, 4 k-points, spin-polarised): 16 s on 4 vCPUs (AMD EPYC).", "HSE06 single point (32 atoms, 36 k-points, spin-polarised): 14 min on 32 vCPUs (AMD EPYC).", "Together these used 19 vCPU-hours."]}}